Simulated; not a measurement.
{"formula": "Pd2Ag3Au", "space_group": "P-3m1", "property": "optical response and colour of a metal", "method": {"name": "r²SCAN", "program": "dft", "known_error": "In our tests on 21 metals, its reflectance near 633 nm missed the measured one by 4 percentage points in the median, but by 19 to 28 in copper, TiN and AuAl₂, and in an earlier test by 38 in VN."}, "notes": ["The spectrum is that of independent particles, without local fields or spin–orbit coupling. The free electrons' damping isn't calculated, but taken as 0.1 eV. The transitions between bands are smeared by 0.1 eV, and their lifetimes, which would smooth peaks and dips, are left out.", "A reflectance is a flat surface's at normal incidence, and the colour is that of its mirror reflection in daylight. They and ε are means over polarisations. The film is free-standing and has that mean ε, and the sunlight is AM1.5G. The sphere is far smaller than the wavelength, and a value for a range is a mean over photon energy.", "r²SCAN puts the filled d bands of Ag too high, so any transitions from them begin too low, in a true metal by some tenths of an eV.", "The lowest plasmon is taken as the first energy at which ε₁ rises through zero with an ε₂ under 2, or under 5 if that zero is sharp."], "caution": "The crystal's structure or ground state is in some doubt; see the notes after the results.", "values": {"unscreened_plasma_energy_of_free_electrons_eV": 5.92, "least_unscreened_plasma_energy_over_polarisations_eV": 5.83, "polarisation_of_plasmon_and_onset": "none, as they are those of the mean ε", "lowest_plasmon_eV": null, "interband_onset_eV": null, "reflectance_percent": {"450 nm": 56, "550 nm": 66, "633 nm": 68, "650 nm": 68}, "permittivity_at_633_nm": {"ε1": -12, "ε2": 16}, "interband_ε2": {"0.5 eV": 51, "0.75 eV": 30, "1 eV": 24, "1.25 eV": 22, "1.5 eV": 18, "2 eV": 15, "3 eV": 7.8, "5 eV": 4.3}, "plasmonic_quality_−ε1/ε2_at_633_nm": 0.72, "colour_CIELAB": {"L*": 85, "a*": -1, "b*": 9, "C*": 9}, "sunlight_absorbed_by_an_opaque_piece_percent": 30, "daylight_through_a_10_nm_film_percent": 31, "width_of_hyperbolic_range_eV": 0.0, "absorption_of_a_small_sphere_in_water_um2_per_um3": {"400 to 700 nm": 24, "700 to 1350 nm": 4.8}, "mean_interband_ε2_from_800_to_2500_nm": 26}, "structure": {"cell": {"a": 5.716, "c": 6.963}, "sites": [["Pd", "1a", 0, 0, 0], ["Pd", "3e", 0.5, 0, 0], ["Ag", "6i", 0.1668, 0.8332, 0.3296], ["Au", "2d", "1/3", "2/3", 0.674]], "relaxed_in": "r²SCAN", "starting_structure": "a calculated one from the Alexandria database"}, "ground_state": {"method": "r²SCAN", "program": "dft", "energy_above_hull_meV_per_atom": 19, "magnetic_order": "none"}, "notes_on_the_results": {"notes": ["The free electrons' plasma energy is 5.92 eV (6.0 across c and 5.8 along c). The mean ε₁ first rises through zero at 6.59 eV, but with an ε₂ of 2.9 that is too damped to count as a plasmon. With such a loss a zero counts only if its width is under a fifth of its energy, and this one's width is more than that energy. The mean ε has no plasmon up to 24 eV.", "The mean ε₂ of the transitions between bands is already over 1 at 0.3 eV, the lowest energy that is looked at, so no onset is given.", "At 633 nm, by axis, ε is −9.4 + 18i across c and −16 + 12i along c. Depending on the polarisation, it reflects 64% across c and 76% along c, a contrast of 12 points.", "The absorption of a small sphere of it in water has no strong, clear peak between 0.5 and 5 eV, but rises to 101 μm² per μm³ by 5 eV. The sphere's plasmon needs ε₁ near −3.5 and a small ε₂.", "From 6.47 eV to 6.66 eV, ε₁ is negative for one polarisation and positive for another. But to count as hyperbolic it has to be larger in size than ε₂ in both, and no such range is 0.05 eV wide. Within that stretch it comes nearest at 6.55 eV, where ε is −0.06 + 2.9i across c and 0.06 + 2.8i along c.", "The remaining notes are on the crystal's structure and ground state.", "Another structure of this formula, one from Alexandria in space group Cmmm, lies 14 meV per atom below the crystal."]}, "run_times": {"this_property": ["r²SCAN single point with independent-particle optics (12 atoms, 448 k-points, 193 bands, k·p interpolation between the k-points): 4.1 min on 4 vCPUs (Intel Xeon)."]}}